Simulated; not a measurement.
{"formula": "Fe3Sb4O6F6", "space_group": "R3m", "property": "orbital make-up of the electronic states", "method": {"name": "r²SCAN+U (U = 2.5 eV on Fe), with Löwdin's projections of the states", "program": "our DFT code", "known_error": "In our tests on eleven compounds of Cr to Ni, VASP's U, which acts on other orbitals than our DFT code's, gave the d states 1 to 9 points more of the valence edge, in one made the lowest empty state another band's, and moved the d states' centre up by up to 0.4 eV and the anion's p down by up to 0.6 in the five where those were compared, while another choice of orbitals often changes a share by 10 to 60% of itself."}, "notes": ["Our DFT code projects the states on free atoms' orbitals, made orthogonal by Löwdin's method, and our own script averages over energy, so counts and shares are approximate.", "A shell's centre is the mean energy of the middle 80% of its filled states, over all its element's atoms, and its marks are the means around their 10% and 90% points. Its count includes its share of the bonds, so a formally empty shell has one too.", "What a shell has below the lowest energy that is counted, as in the 2s bands of N, O and F, is left out, so its count can be short.", "Energies are from the valence-band top, and states are counted down to −12 eV, or −17 for Sb 5s. A shell may have gaps between its marks, so its centre is a mean and needn't be a level. Weight in a distant band can pull a mark far out, and the centre too.", "The U lowers the filled states of the shell that it acts on and raises the empty ones, so these figures depend on its size.", "The shares of the highest filled and the lowest empty state are means over any states that are degenerate with them. Those within 0.3 eV can differ, since a flatter band nearby can outweigh that state.", "The rest of the states lies in shells that aren't named, such as most elements' outer s, or in no orbital, as between the atoms. Most metals' empty p shells aren't projected on, so their neighbours' counts and shares take in part of that weight.", "These states are calculated without spin–orbit coupling, which would split Sb 5p.", "The remaining notes are on the crystal's structure and ground state.", "In our tests on oxides, the gap in r²SCAN with a U missed measured ones by 0.5 eV on average, and was about as often too wide as too narrow.", "r²SCAN+U can choose the wrong magnetic order, or give one to a crystal that really has none.", "With a U, an order of the d orbitals can distort a crystal far more than it really does."], "caution": "The crystal's structure or ground state is in some doubt; see the notes after the results.", "values": {"filled_shells": {"Fe 3d": {"electrons_per_atom": 6.1, "centre_eV": -3.34, "lower_mark_eV": -6.5, "upper_mark_eV": -0.3}, "Sb 5s": {"electrons_per_atom": 1.5, "centre_eV": -7.64, "lower_mark_eV": -10.8, "upper_mark_eV": -2.7}, "Sb 5p": {"electrons_per_atom": 1.5, "centre_eV": -5.14, "lower_mark_eV": -7.5, "upper_mark_eV": -2.6}, "O 2p": {"electrons_per_atom": 5.1, "centre_eV": -5.07, "lower_mark_eV": -8.8, "upper_mark_eV": -2.9}, "F 2p": {"electrons_per_atom": 5.7, "centre_eV": -4.94, "lower_mark_eV": -6.7, "upper_mark_eV": -3.2}}, "shares_within_0.3_eV_of_the_valence_band_top_percent": {"Fe 3d": 91, "F 2p": 4, "O 2p": 3, "Sb 5p": 1, "the rest": 1}, "shares_within_0.3_eV_of_the_conduction_band_bottom_percent": {"Sb 5p": 77, "F 2p": 2, "Fe 3d": 1, "O 2p": 1, "the rest": 19}, "shares_of_the_highest_filled_state_percent": {"Fe 3d": 91, "F 2p": 4, "O 2p": 4}, "shares_of_the_lowest_empty_state_percent": {"Sb 5p": 78, "Fe 3d": 1, "F 2p": 1, "O 2p": 1, "the rest": 20}}, "structure": {"cell": {"a": 11.793, "c": 7.102}, "sites": [["Fe", "9b", 0.1654, 0.8346, 0], ["Sb", "3a", 0, 0, 0.9846], ["Sb", "9b", 0.1043, 0.8957, 0.5598], ["O", "9b", 0.0813, 0.9187, 0.8323], ["O", "9b", 0.2519, 0.7481, 0.1674], ["F", "18c", 0.0011, 0.2547, 0.1717]], "relaxed_in": "r²SCAN+U (U = 2.5 eV on Fe)", "starting_structure": "a calculated one from the Open Quantum Materials Database"}, "ground_state": {"method": "r²SCAN+U", "program": "our DFT code", "energy_above_hull_meV_per_atom": 7, "magnetic_order": "antiferromagnetic"}, "notes_on_the_results": {"notes": ["The remaining notes are on the crystal's structure and ground state.", "The crystal's relaxation began in space group I-43m with 19 atoms in the primitive cell, and didn't keep that symmetry.", "The electrons with a U may settle in several states, and this is the lowest that a search found in this cell."]}, "run_times": {"this_property": ["Our DFT code, r²SCAN+U single point with density of states (38 atoms, 3×3×3 k-mesh, 7×7×7 k-mesh for the density of states, spin-polarised): 2.1 min on 16 vCPUs (AMD EPYC)."]}}